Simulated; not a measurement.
{"formula": "La6SnSb", "space_group": "P4/mmm", "property": "Mössbauer parameters", "of": {"nucleus": "119Sn"}, "method": {"name": "r²SCAN", "program": "dft", "known_error": "In our tests its isomer shifts missed 27 measured ones by 0.12 mm/s on average, and its splittings were typically a quarter off, and too large for tin(II)."}, "notes": ["The parameters are for atoms at rest. Velocities are for the γ ray of 23.87 keV. The splitting has the sign of eQVzz, for the excited level's tabulated quadrupole moment Q of −132 mb (Stone, IAEA, INDC(NDS)-0833, 2021).", "The isomer shift is against CaSnO₃ or SnO₂, from the density at the nucleus by a straight line that is fitted to the measured shifts of 27 sites. How well it ranks similar crystals hasn't been tested.", "Spin–orbit coupling is left out, which can move the gradients at and beside Sn and Sb. In our tests it moved some heavy elements' by next to nothing, and Bi's in Bi₂Se₃ by over half."], "structure": {"cell": {"a": 5.028, "c": 10.068}, "sites": [["La", "1a", 0, 0, 0], ["La", "1b", 0, 0, 0.5], ["La", "4i", 0, 0.5, 0.2507], ["Sn", "1c", 0.5, 0.5, 0], ["Sb", "1d", 0.5, 0.5, 0.5]], "relaxed_in": "r²SCAN", "starting_structure": "a calculated one from the Alexandria database"}, "values": {"sites": {"Sn": {"isomer_shift_mm_per_s": 1.75, "quadrupole_splitting_mm_per_s": -0.03, "Vzz_1e21_V_per_m2": 0.32, "asymmetry": 0, "Vzz_axis": "along c"}}}, "ground_state": {"method": "r²SCAN", "program": "dft", "energy_above_hull_meV_per_atom": 45, "magnetic_order": "none"}, "notes_on_the_results": {"notes": ["By Löwdin's projections, Sn's valence shell holds 1.36 s and 3.05 p electrons, of which the p orbital along the axis of Vzz holds 1.02 electrons, and the two across it 1.02 each on average. These counts move charge from anions to cations, so they compare only between sites with like neighbours, and to about 0.03 electron. In our tests an imbalance of under 0.2 electron followed the gradient poorly. In a few test crystals an s electron was worth about +3.6 mm/s of shift, and a p electron −0.4."]}, "run_times": {"this_property": ["r²SCAN single point with electric field gradients (8 atoms, 1,536 k-points): 17 s on 16 vCPUs (AMD EPYC).", "r²SCAN single point with electric field gradients (8 atoms, 810 k-points): 25 s on 4 vCPUs (AMD EPYC).", "r²SCAN single point (8 atoms, 384 k-points): 27 s on 4 vCPUs (AMD EPYC).", "Together these used 8.0 vCPU-minutes."]}}